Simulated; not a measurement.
{"formula": "ZnAl2O4", "space_group": "Fd-3m", "property": "relaxed structure and ground state", "method": {"name": "vdW-DF-cx", "program": "VASP 6.6.1", "in_general": "The crystal is relaxed with density functional theory in VASP, a plane-wave PAW code, using vdW-DF-cx, a nonlocal van der Waals functional, with spin. DFT starts from a learned potential's guess (PET-MAD or PET-OMat) where that lies near the starting structure, and from the starting structure too where the guess goes far. A few collinear magnetic orders are tried wherever a moment survives, and the relaxation keeps the starting symmetry unless such an order lowers it. All this is at 0 K, for perfectly ordered crystals, without zero-point energy, spin–orbit coupling or a Hubbard U. VASP gives the energies, forces and stresses, and our own optimiser moves the atoms and the cell, with the stress corrected for the finite cutoff."}, "structure": {"origin_choice": 2, "cell": {"a": 8.111}, "sites": [["Zn", "8a", 0.125, 0.125, 0.125], ["Al", "16d", 0.5, 0.5, 0.5], ["O", "32e", 0.2639, 0.2639, 0.2639]], "relaxed_in": "vdW-DF-cx", "starting_structure": "a measured one from the Crystallography Open Database", "before_relaxation": {"space_group": "Fd-3m", "origin_choice": 2, "cell": {"a": 8.085}, "sites": [["Zn", "8a", 0.125, 0.125, 0.125], ["Al", "16d", 0.5, 0.5, 0.5], ["O", "32e", 0.2644, 0.2644, 0.2644]]}}, "values": {"volume_Å3_per_atom": 9.53, "density_g_per_cm3": 4.57, "formation_energy_eV_per_atom": -2.763, "band_gap_eV": 4.06, "least_direct_gap_eV": 4.06, "magnetic_order": "none"}, "measured": ["Measured at an unlisted temperature: a = 8.085 Å (Popovic et al., American Mineralogist, 2009; COD 9013642). The relaxed volume is 1.0% larger. In the measured cell, the relaxed fractional coordinates put every atom within 0.01 Å of its measured place."], "notes_on_the_results": {"notes": ["Relaxed ZnAl₂O₄: space group Fd-3m, 14 atoms in the primitive cell, 9.53 Å³ per atom, 4.57 g/cm³", "Neighbours: Zn has 4 O at 1.95 Å [ZnO₄ tetrahedron]. Al has 6 O at 1.92 Å [AlO₆ octahedron, angles 83 to 97°]. O has 3 Al at 1.92 Å and 1 Zn at 1.95 Å. The shortest Al–Al distance is 2.87 Å, Zn–Al 3.36 Å and Zn–Zn 3.51 Å.", "Formation energy: −2.763 eV per atom, from hcp Zn (space group P6_3/mmc), fcc Al (space group Fm-3m) and O₂ molecules.", "Magnetism: no moments survive from a start with parallel spins.", "Band gap (vdW-DF-cx): 4.06 eV, direct, at Γ."]}, "run_times": {"this_calculation": ["VASP, vdW-DF-cx single point, 2 runs (14 atoms): 53 s (4×4×4 k-mesh, spin-polarised, light settings) and 68 s (6×6×6 k-mesh) on 16 vCPUs.", "The learned potential PET-OMat, finite-difference Hessian to precondition DFT's relaxation (14 atoms): 8 s on 4 vCPUs (Intel Xeon).", "VASP, vdW-DF-cx relaxation (14 atoms, 4×4×4 k-mesh, 3 steps): 85 s on 16 vCPUs (AMD EPYC).", "VASP, vdW-DF-cx single point with band energies (14 atoms, 4×4×4 k-mesh, bands at 52 k-points): 60 s on 16 vCPUs (Intel Xeon).", "Together these used 71 vCPU-minutes."]}}